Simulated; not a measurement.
{"formula": "La2NiCuBi4", "space_group": "P-4m2", "property": "optical response and colour of a metal", "method": {"name": "r²SCAN+rVV10", "program": "dft", "known_error": "In our tests on 21 metals, its reflectance near 633 nm missed the measured one by 4 percentage points in the median, but by 19 to 28 in copper, TiN and AuAl₂, and in an earlier test by 38 in VN."}, "notes": ["The spectrum is that of independent particles, without local fields or spin–orbit coupling. The free electrons' damping isn't calculated, but taken as 0.1 eV. The transitions between bands are smeared by 0.1 eV, and their lifetimes, which would smooth peaks and dips, are left out.", "A reflectance is a flat surface's at normal incidence, and the colour is that of its mirror reflection in daylight. They and ε are means over polarisations. The film is free-standing and has that mean ε, and the sunlight is AM1.5G. The sphere is far smaller than the wavelength, and a value for a range is a mean over photon energy.", "r²SCAN+rVV10 misplaces the f levels of La, so the transitions from or to them are unreliable.", "The lowest plasmon is taken as the first energy at which ε₁ rises through zero with an ε₂ under 2, or under 5 if that zero is sharp. The strongest peak of energy loss can lie far higher. Over 8 eV ε₁ often grazes zero, so the plasmon can be many eV wide, and another zero could have counted. Its energy hasn't been tested against measurement."], "values": {"unscreened_plasma_energy_of_free_electrons_eV": 4.26, "least_unscreened_plasma_energy_over_polarisations_eV": 1.92, "polarisation_of_plasmon_and_onset": "across c", "lowest_plasmon_eV": 13.55, "interband_onset_eV": null, "reflectance_percent": {"450 nm": 45, "550 nm": 51, "633 nm": 48, "650 nm": 48}, "permittivity_at_633_nm": {"ε1": 4.3, "ε2": 15}, "interband_ε2": {"0.5 eV": 61, "0.75 eV": 35, "1 eV": 18, "1.25 eV": 12, "1.5 eV": 11, "2 eV": 15, "3 eV": 13, "5 eV": 7.7}, "colour_CIELAB": {"L*": 76, "a*": -3, "b*": 4, "C*": 5}, "sunlight_absorbed_by_an_opaque_piece_percent": 44, "daylight_through_a_10_nm_film_percent": 29, "width_of_hyperbolic_range_eV": 0.0, "absorption_of_a_small_sphere_in_water_um2_per_um3": {"400 to 700 nm": 17, "700 to 1350 nm": 6.7}, "mean_interband_ε2_from_800_to_2500_nm": 24}, "structure": {"cell": {"a": 4.575, "c": 9.975}, "sites": [["La", "2g", 0, 0.5, 0.2323], ["Ni", "1a", 0, 0, 0], ["Cu", "1b", 0.5, 0.5, 0], ["Bi", "1c", 0.5, 0.5, 0.5], ["Bi", "1d", 0, 0, 0.5], ["Bi", "2g", 0, 0.5, 0.8598]], "relaxed_in": "r²SCAN+rVV10", "starting_structure": "a calculated one from the Open Quantum Materials Database"}, "ground_state": {"method": "r²SCAN+rVV10", "program": "dft", "energy_above_hull_meV_per_atom": 24, "magnetic_order": "none"}, "notes_on_the_results": {"notes": ["The free electrons' plasma energy is 4.26 eV (5.0 across c and 1.9 along c). The plasmon is given for light polarised across c, where the crystal conducts best. That polarisation's ε₁ first rises through zero at 3.41 eV, but with an ε₂ of 11 that is too damped to count as a plasmon. The lowest zero that is sharp, or has little loss, is the plasmon at 13.55 eV.", "Up to 8 eV, the mean ε₂ of the transitions between bands has a local peak of 16 at 2.1 eV. For light polarised across c, the ε₂ of the transitions between bands is already over 1 at 0.3 eV, the lowest energy that is looked at, so no onset is given. A clear window, in which it stays under 1 just above the plasmon, is looked for only where the plasmon lies under 5 eV.", "At 633 nm, by axis, ε is −0.85 + 15i across c and 15 + 15i along c. Depending on the polarisation, it reflects 50% across c and 45% along c, a contrast of 5 points.", "The absorption of a small sphere of it in water has no strong, clear peak between 0.5 and 5 eV, but rises to 68 μm² per μm³ by 5 eV. The sphere's plasmon needs ε₁ near −3.5 and a small ε₂.", "From 0.41 eV to 3.41 eV, ε₁ is negative for one polarisation and positive for another, and that is the widest of several such stretches. But to count as hyperbolic it has to be larger in size than ε₂ in both, and no such range is 0.05 eV wide. Within that stretch it comes nearest at 1.36 eV, where ε is −13 + 13i across c and 8.8 + 9.0i along c."]}, "run_times": {"this_property": ["r²SCAN+rVV10 single point with independent-particle optics (8 atoms, 294 k-points, 147-point k-mesh for the optics, 148 bands, k·p interpolation between the k-points): 2.1 min on 4 vCPUs (AMD EPYC)."]}}